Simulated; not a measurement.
{"formula": "BaZrS3", "space_group": "Pnma", "property": "relaxed structure and formation energy", "method": {"name": "r²SCAN+rVV10", "program": "dft", "known_error": "On compounds with a large volume per atom in our tests, it missed measured formation enthalpies by 0.06 eV per atom and volumes by 1.7% on average. Its competing phases and elements may have used one too. Put on one zero, their energies agreed within 0.13 meV per atom in nine of ten, but about one magnetic run in fifty ended in another state."}, "notes": ["A learned potential took the relaxation's first steps, and DFT finished it. No distortion of lower symmetry was looked for, except any that an order of spins or orbitals brings, so the crystal may be unstable against one.", "The hull is built from a list of measured and predicted phases of these elements, in the same method. Most of those were relaxed by a learned potential and then loosely by DFT, which in a few left the potential's cell as it was.", "In our tests the cohesive energies of 22 transition metals missed by 0.4 eV per atom on average, and a compound carries its elements' errors in proportion.", "A label such as S1 counts that element's sites, in the structure's order.", "The formation energy is relative to bcc Ba, ω-Zr (lower in r²SCAN+rVV10 than its usual form) and orthorhombic S₈.", "The gap in r²SCAN+rVV10 is typically 20 to 30% too narrow, by our tests."], "structure": {"cell": {"a": 7.098, "b": 9.993, "c": 7.011}, "sites": [["Ba", "4c", 0.0467, 0.25, 0.4902], ["Zr", "4a", 0, 0, 0], ["S", "4c", 0.4951, 0.25, 0.5633], ["S", "8d", 0.2105, 0.533, 0.7105]], "relaxed_in": "r²SCAN+rVV10", "before_relaxation": {"source": "a calculated one from the Materials Project", "space_group": "Pnma", "cell": {"a": 7.134, "b": 10.042, "c": 7.064}, "sites": [["Ba", "4c", 0.043, 0.25, 0.4912], ["Zr", "4a", 0, 0, 0], ["S", "4c", 0.4942, 0.25, 0.5609], ["S", "8d", 0.2133, 0.5318, 0.7134]]}}, "values": {"formation_energy_eV_per_atom": -2.162, "energy_above_hull_meV_per_atom": 0, "cohesive_energy_eV_per_atom": 5.65, "band_gap_eV": 1.33, "gap_is_direct": true, "least_direct_gap_eV": 1.33, "density_g_per_cm3": 4.34, "volume_Å3_per_atom": 24.86, "magnetic_order": "none", "dimensions_of_bonding": 3, "is_polar": false, "nearest_neighbours_Å": {"Zr–S": 2.54, "Ba–S": 3.15}, "neighbours": {"Ba": "10 S (8 at 3.15 to 3.43 and 2 at 3.90 to 3.95 Å) [2 more S at 4.25 Å]", "Zr": "6 S (4 at 2.54 and 2 at 2.55 Å) [ZrS₆ octahedron]", "S1": "2 Zr at 2.54 Å (160° apart) and 4 Ba (2 at 3.15 to 3.22 and 2 at 3.90 to 3.95 Å)", "S2": "2 Zr at 2.54 and 2.55 Å (157° apart) and 3 Ba (1 at 3.16, 1 at 3.39 and 1 at 3.43 Å)"}, "lowest_mixture_of_other_formulas": [{"formula": "Ba3Zr2S7", "space_group": "P4_2/mnm", "share_of_atoms": 0.8, "formation_energy_eV_per_atom": -2.214, "structure_is_from": "the Materials Project"}, {"formula": "ZrS2", "space_group": "P-3m1", "share_of_atoms": 0.2, "formation_energy_eV_per_atom": -1.796, "structure_is_from": "the Materials Project"}], "energy_above_that_mixture_meV_per_atom": -32}, "measured": ["The measured band gap is 1.92 eV, at room temperature, by photoluminescence, on a single crystal, taken here to be of the form with space group Pnma (Nielsen et al., arXiv:2503.16180, 2025).", "The measured static permittivity is 80 ± 14, a mean over seven samples, from 2 to 300 K, by impedance spectroscopy, on single crystals (Filippone et al., arXiv:2006.10655, 2020).", "A measured gap includes the effects of vibrations and of spin–orbit coupling, which usually narrow it, and an optical one is lower again by the exciton's binding. Where the gap is indirect, a value that isn't said to be direct or indirect may be the lowest direct gap.", "Measured: band gap 1.81 eV (distorted perovskite, ceramic, 300 K, photoluminescence).", "Measured: band gap 1.85 eV (distorted perovskite, ceramic, optical measurement).", "Measured: band gap 1.88 eV (powder, diffuse reflectance).", "Measured: band gap 1.78 eV (powder, diffuse reflectance).", "Measured: band gap 1.92 eV (single crystal, 295 K, band-to-band photoluminescence)."], "notes_on_the_results": {"notes": ["Through its 10 S, Ba shares faces with 2 Ba and 4 Zr, edges with 4 Ba and 4 Zr, and corners with 8 Ba. Through its 6 S, Zr shares faces with 4 Ba, edges with 4 Ba, and corners with 6 Zr (Zr–S–Zr 157 to 160°).", "Learned potentials relaxed some other structures of this formula and put them higher, and DFT didn't calculate them. The nearest is in space group P6_3/mmc, and is estimated to lie about 85 meV per atom higher.", "The relaxed crystal is itself among the listed phases, one from the Materials Project, and the Materials Project or the COD lists a sample in its space group.", "No moments survive from a start with parallel spins.", "The band gap is direct, at Γ."]}, "run_times": {"relaxation_and_ground_state": ["r²SCAN+rVV10 single point (20 atoms, 24 k-points, spin-polarised): 24 s on 4 vCPUs (AMD EPYC).", "r²SCAN+rVV10 single point (20 atoms, 90 k-points): 11 s on 16 vCPUs (AMD EPYC).", "r²SCAN+rVV10 relaxation (20 atoms, 24 k-points, 5 steps): 11 s on 16 vCPUs (AMD EPYC).", "r²SCAN+rVV10 single point with band energies, 3 runs (20 atoms, 24 k-points): from 6 s (bands at 10 k-points) to 14 s (bands at 57 k-points) on 16 vCPUs (AMD EPYC), summing to 29 s.", "Together these used 15 vCPU-minutes."]}}